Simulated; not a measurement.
{"formula": "Na2Au2P2S6", "space_group": "C2", "property": "spin–orbit splittings at the band edges", "method": {"name": "r²SCAN with spin–orbit coupling", "program": "dft", "known_error": "In our tests on 11 semiconductors with no atom heavier than tellurium, r²SCAN's split-off energies were typically 5% under the measured ones (in Carrier and Wei, arXiv:cond-mat/0403409), while its gaps are usually too narrow, and its spin splittings have had only one test against measurement (Sakano et al., arXiv:1205.3005)."}, "notes": ["The bands, and so the gap, were made self-consistent with spin–orbit coupling, with no atom moved.", "Coordinates of k are in the reciprocal axes of the conventional cell.", "The remaining notes are on the crystal's structure and ground state.", "The gap in r²SCAN is typically 20 to 30% too narrow, by our tests.", "With spin–orbit coupling a gap in r²SCAN is usually too narrow, so it needn't be nearer the real one than the gap without."], "values": {"r²SCAN_gap_without_the_coupling_eV": 2.16, "r²SCAN_gap_with_the_coupling_eV": 2.02, "valence_top_at": "near k = (0.92, 0, −0.25)", "conduction_bottom_at": "near k = (0.56, 0, −0.61)", "valence_spin_splitting_meV": 15, "conduction_spin_splitting_meV": 58}, "structure": {"cell": {"a": 12.328, "b": 6.536, "c": 7.884, "beta": 120.83}, "sites": [["Na", "4c", 0.2111, 0, 0.7415], ["Au", "2a", 0, 0.2126, 0], ["Au", "2a", 0, 0.7342, 0], ["P", "4c", 0.0257, 0.4979, 0.6598], ["S", "4c", 0.0222, 0.2027, 0.3097], ["S", "4c", 0.1001, 0.709, 0.3404], ["S", "4c", 0.208, 0.5635, 0.8307]], "relaxed_in": "r²SCAN", "starting_structure": "a guess, made by putting other elements into another crystal's structure, and relaxing or resizing it with learned potentials"}, "ground_state": {"method": "r²SCAN", "program": "dft", "energy_above_hull_meV_per_atom": 4, "magnetic_order": "none"}, "notes_on_the_results": {"notes": ["Without the coupling, neither edge is a threefold level that lies clear of the other bands, so no split-off energy is given.", "Spins at the valence edge: the band's two branches lie 15 meV apart, with their spins along [0 0 1]. The edge is a valley away from the k-points at which time reversal makes them meet, so it has no linear coefficient. Of such points the band comes nearest to the edge at the zone-boundary point k = (1, 0, −0.5), 21 meV lower, near which its branches part by 2αk, with α of 0.26 eV Å along [0 1 0], 0.13 roughly along [3 0 1], and 0.08 at right angles to both.", "Spins at the conduction edge: the band's two branches lie 58 meV apart, with their spins along [0 0 1]. The edge is a valley away from the k-points at which time reversal makes them meet, so it has no linear coefficient. Of such points the band comes nearest to the edge at the zone-boundary point k = (1, 0, −0.5), 106 meV higher, near which its branches part by 2αk, with α of 0.42 eV Å roughly along [0 0 1], 0.15 along [0 1 0], and next to nothing at right angles to both.", "The remaining notes are on the crystal's structure and ground state.", "The crystal's relaxation began in space group P1 with 12 atoms in the primitive cell, and ended within 0.03 Å of the higher symmetry of space group C2."]}, "run_times": {"this_property": ["r²SCAN+SOC single point with band energies (12 atoms, 48 k-points, with a search for the band edges over many further k-points): 76 s on 16 vCPUs (Intel Xeon)."]}}